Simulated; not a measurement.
{"formula": "Ca2AgZn", "space_group": "P4/mmm", "property": "optical response and colour of a metal", "method": {"name": "r²SCAN", "program": "dft", "known_error": "In our tests on 21 metals, its reflectance near 633 nm missed the measured one by 4 percentage points in the median, but by 19 to 28 in copper, TiN and AuAl₂, and in an earlier test by 38 in VN."}, "notes": ["The spectrum is that of independent particles, without local fields or spin–orbit coupling. The free electrons' damping isn't calculated, but taken as 0.1 eV. The transitions between bands are smeared by 0.1 eV, and their lifetimes, which would smooth peaks and dips, are left out.", "A reflectance is a flat surface's at normal incidence, and the colour is that of its mirror reflection in daylight. They and ε are means over polarisations. The film is free-standing and has that mean ε, and the sunlight is AM1.5G. The sphere is far smaller than the wavelength, and a value for a range is a mean over photon energy.", "r²SCAN puts the filled d bands of Ag too high, so any transitions from them begin too low, in a true metal by some tenths of an eV.", "The lowest plasmon is taken as the first energy at which ε₁ rises through zero with an ε₂ under 2, or under 5 if that zero is sharp. The strongest peak of energy loss can lie far higher."], "caution": "The crystal's structure or ground state is in some doubt; see the notes after the results.", "values": {"unscreened_plasma_energy_of_free_electrons_eV": 6.15, "least_unscreened_plasma_energy_over_polarisations_eV": 5.94, "polarisation_of_plasmon_and_onset": "none, as they are those of the mean ε", "lowest_plasmon_eV": 7.08, "interband_onset_eV": null, "reflectance_percent": {"450 nm": 45, "550 nm": 46, "633 nm": 54, "650 nm": 57}, "permittivity_at_633_nm": {"ε1": -3.2, "ε2": 5.5}, "interband_ε2": {"0.5 eV": 20, "0.75 eV": 11, "1 eV": 6.4, "1.25 eV": 2.2, "1.5 eV": 1.3, "2 eV": 5.6, "3 eV": 6.3, "5 eV": 3.5}, "plasmonic_quality_−ε1/ε2_at_633_nm": 0.58, "colour_CIELAB": {"L*": 75, "a*": 4, "b*": 2, "C*": 5}, "sunlight_absorbed_by_an_opaque_piece_percent": 29, "daylight_through_a_10_nm_film_percent": 50, "width_of_hyperbolic_range_eV": 0.0, "absorption_of_a_small_sphere_in_water_um2_per_um3": {"400 to 700 nm": 39, "700 to 1350 nm": 5.8}, "mean_interband_ε2_from_800_to_2500_nm": 6.7}, "structure": {"cell": {"a": 5.195, "c": 3.662}, "sites": [["Ca", "2e", 0, 0.5, 0.5], ["Ag", "1a", 0, 0, 0], ["Zn", "1c", 0.5, 0.5, 0]], "relaxed_in": "r²SCAN", "starting_structure": "a calculated one from the Alexandria database"}, "ground_state": {"method": "r²SCAN", "program": "dft", "energy_above_hull_meV_per_atom": 41, "magnetic_order": "none"}, "notes_on_the_results": {"notes": ["The free electrons' plasma energy is 6.15 eV (6.3 across c and 5.9 along c). With the transitions between bands, the lowest plasmon lies at 7.08 eV, where the mean ε₁ rises through zero and ε₂, with the free electrons' part, is 2.0. By axis, the lowest plasmons are: 7.03 eV across c and 7.16 eV (a zero at 4.15 eV is too damped) along c.", "Up to 8 eV, the mean ε₂ of the transitions between bands has local peaks of 7.0 at 2.4 eV and 4.5 at 4.6 eV. It is already over 1 at 0.3 eV, the lowest energy that is looked at, so no onset is given. A clear window, in which it stays under 1 just above the plasmon, is looked for only where the plasmon lies under 5 eV.", "At 633 nm, by axis, ε is −4.5 + 4.1i across c and −0.58 + 8.5i along c. Depending on the polarisation, it reflects 60% across c and 41% along c, a contrast of 19 points.", "Between 0.5 and 5 eV, a small sphere of it in water absorbs with its most prominent peak at 3.72 eV, where its cross-section for each volume is 91 μm² per μm³ and ε is −2.0 + 3.4i. The sphere's plasmon needs ε₁ near −3.5 and a small ε₂.", "From 4.15 eV to 4.33 eV, ε₁ is negative for one polarisation and positive for another, and that is the widest of several such stretches. But to count as hyperbolic it has to be larger in size than ε₂ in both, and no such range is 0.05 eV wide. Within that stretch it comes nearest at 4.24 eV, where ε is −0.37 + 3.7i across c and 0.12 + 4.0i along c.", "The remaining notes are on the crystal's structure and ground state.", "Another structure of this formula, one from OQMD in space group Amm2, lies 29 meV per atom below the crystal."]}, "run_times": {"this_property": ["r²SCAN single point with independent-particle optics (4 atoms, 588 k-points, 294-point k-mesh for the optics, 66 bands, k·p interpolation between the k-points): 57 s on 4 vCPUs (Intel Xeon)."]}}